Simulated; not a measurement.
{"formula": "Ti10CuSn6", "space_group": "P-31m", "property": "relaxed structure and formation energy", "method": {"name": "r²SCAN", "program": "dft", "known_error": "On alloys and other crystals with few anions or none in our tests, it missed measured formation enthalpies by 0.05 eV per atom and volumes by 1.5% on average. Its competing phases and elements may have used any of our builds. Put on one zero, their energies agreed within 0.13 meV per atom in nine of ten, but about one magnetic run in fifty ended in another state."}, "notes": ["A learned potential took the relaxation's first steps, and DFT finished it. No distortion of lower symmetry was looked for, except any that an order of spins or orbitals brings, so the crystal may be unstable against one.", "The values with spin–orbit coupling rest on a further run, with no atom moved and the spins started along c. All the others leave it out.", "The hull is built from a list of measured and predicted phases of these elements, in the same method. Most of those were relaxed by a learned potential and then loosely by DFT, which in a few left the potential's cell as it was.", "In our tests the cohesive energies of 22 transition metals missed by 0.4 eV per atom on average, and a compound carries its elements' errors in proportion.", "The states at the Fermi level are averaged over about 0.1 eV.", "A label such as Ti1 counts that element's sites, in the structure's order.", "The formation energy is relative to ω-Ti (lower in r²SCAN than its usual form), fcc Cu and grey Sn.", "Our list of phases has no other structure of this formula, so none was compared.", "The relaxed crystal is itself among the listed phases, one from the Materials Project.", "r²SCAN puts grey tin, the reference for Sn, about 0.1 eV per atom too far below white tin, the metal (against the real difference in Mehl et al., arXiv:2010.07168). So a metal's formation energy can be about 0.1 eV too high for each Sn atom, as our fit to measured intermetallics also finds, with a wide scatter. That changes its energy above the hull only where elemental Sn is a competing phase.", "r²SCAN can give a metal moments that are too large, or that the real one lacks, and can choose the wrong order."], "caution": "Some of these results are doubtful; see the notes after them.", "values": {"formation_energy_eV_per_atom": -0.37, "energy_above_hull_meV_per_atom": 17, "cohesive_energy_eV_per_atom": 4.51, "band_gap_eV": 0.0, "states_at_fermi_level_per_eV_per_atom": 0.69, "unenhanced_sommerfeld_coefficient_mJ_per_K2_per_mol_of_atoms": 1.62, "density_g_per_cm3": 6.6, "volume_Å3_per_atom": 18.56, "magnetic_order": "antiferromagnetic", "kind_of_order_is_decided_in_this_method": false, "net_moment_μB_per_formula_unit": 0.0, "formation_energy_with_spin_orbit_eV_per_atom": -0.371, "band_gap_with_spin_orbit_eV": 0.0, "states_at_fermi_level_with_spin_orbit_per_eV_per_atom": 0.69, "dimensions_of_bonding": 3, "is_polar": false, "nearest_neighbours_Å": {"Ti–Cu": 2.55, "Ti–Sn": 2.77, "Ti–Ti": 2.77}, "neighbours": {"Ti1": "8 Ti (2 at 2.77 and 6 at 3.40 Å) and 6 Sn at 2.85 Å", "Ti2": "8 Ti (2 at 2.77 and 6 at 3.33 Å) and 6 Sn at 2.88 Å", "Ti3": "1 Cu at 2.55 Å, 5 Sn at 2.77 to 3.02 Å and 6 Ti (4 at 3.33 and 2 at 3.40 Å)", "Cu": "6 Ti at 2.55 Å [octahedron]", "Sn": "9 Ti at 2.77 to 3.02 Å and 1 Sn at 3.26 Å"}, "shortest_distances_of_other_pairs_Å": {"Cu–Sn": 3.42}, "lowest_mixture_of_other_formulas": [{"formula": "Ti10CuSn7", "space_group": "P-31m", "share_of_atoms": 0.353, "formation_energy_eV_per_atom": -0.398, "structure_is_by_analogy": true}, {"formula": "Ti5CuSn3", "space_group": "P6_3/mcm", "share_of_atoms": 0.353, "formation_energy_eV_per_atom": -0.382, "structure_is_from": "the Materials Project"}, {"formula": "Ti2Sn", "space_group": "P6_3/mmc", "share_of_atoms": 0.294, "formation_energy_eV_per_atom": -0.382, "structure_is_from": "the Materials Project"}], "energy_above_that_mixture_meV_per_atom": 17}, "structure": {"cell": {"a": 8.109, "c": 5.539}, "sites": [["Ti", "2c", "1/3", "2/3", 0], ["Ti", "2d", "1/3", "2/3", 0.5], ["Ti", "6k", 0.2567, 0, 0.2656], ["Cu", "1a", 0, 0, 0], ["Sn", "6k", 0.3877, 0, 0.7561]], "relaxed_in": "r²SCAN", "before_relaxation": {"source": "a calculated one from the Materials Project", "space_group": "P-31m", "cell": {"a": 8.16, "c": 5.503}, "sites": [["Ti", "2c", "1/3", "2/3", 0], ["Ti", "2d", "1/3", "2/3", 0.5], ["Ti", "6k", 0.2623, 0, 0.2595], ["Cu", "1a", 0, 0, 0], ["Sn", "6k", 0.3856, 0, 0.7547]]}}, "notes_on_the_results": {"notes": ["The magnetic order is undecided, since the lowest states are too close to rank with confidence.", "In its magnetic order, a distortion strains the crystal by up to 0.8% and shifts atoms by up to 0.08 Å, which is averaged out in the structure that is given."]}, "run_times": {"relaxation_and_ground_state": ["The learned potential PET-MAD, first guess at the structure, which DFT may not use (17 atoms): 12 s on 4 vCPUs (AMD EPYC).", "r²SCAN single point, 33 runs: from 12 s (17 atoms, 175 k-points, light settings) to 20 min (17 atoms, 175 k-points, spin-polarised, light settings) on 4 vCPUs, summing to 2.7 h.", "r²SCAN single point, 31 runs (spin-polarised): from 25 s to 7.3 min (both of those: 17 atoms, 175 k-points, light settings) on 16 vCPUs, summing to 47 min.", "r²SCAN single point, 5 runs (spin-polarised): from 5 s (34 atoms, 180 k-points) to 11 s (17 atoms, 175 k-points, light settings) on one H100 GPU, summing to 38 s.", "r²SCAN relaxation, 2 runs (spin-polarised): 4 s (17 atoms, 175 k-points, 4 steps) and 9 s (34 atoms, 75 k-points, 6 steps) on one H100 GPU.", "r²SCAN relaxation (17 atoms, 175 k-points, spin-polarised, 5 steps): 1.8 min on 4 vCPUs (Intel Xeon 6975P-C).", "r²SCAN relaxation (34 atoms, 81 k-points, spin-polarised, 4 steps): 48 s on 16 vCPUs (AMD EPYC).", "r²SCAN single point, 5 runs (17 atoms, 175 k-points, spin-polarised, light settings): 6.0 to 25 min each on 4 vCPUs, summing to 71 min.", "r²SCAN single point, 3 runs (spin-polarised, light settings): from 17 s (17 atoms, 175 k-points) to 2.1 min (34 atoms, 100 k-points) on one H100 GPU, summing to 2.8 min.", "r²SCAN single point, 6 runs (17 atoms, 175 k-points, spin-polarised, light settings): 2.4 to 7.7 min each on 16 vCPUs, summing to 26 min.", "r²SCAN single point with band energies (34 atoms, 180 k-points, bands at 238 k-points, spin-polarised): 3.2 min on 16 vCPUs (AMD EPYC).", "r²SCAN single point with density of states (34 atoms, 36 k-points, 288-point k-mesh for the density of states, spin-polarised): 81 s on 16 vCPUs (AMD EPYC).", "r²SCAN+SOC single point with density of states (34 atoms, 36 k-points, 288-point k-mesh for the density of states): 20 s on one H100 GPU.", "Together these used 36 vCPU-hours and 4.0 min of an H100."]}}